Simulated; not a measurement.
{"property": "XPS core-level shifts at a defect", "host": "bulk 2H-MoS₂", "formula": "MoS2", "space_group": "P6_3/mmc", "defect": "P on a site of S next to an interstitial H", "symbol": "P_S–H_i(0)", "charge": 0, "series": ["Core-level shifts of P in bulk 2H-MoS₂", "Core-level shifts of the host's atoms around a guest on a site of S next to an interstitial H in bulk 2H-MoS₂"], "method": "Every value is calculated by DFT, and not measured, in the plane-wave PAW program VASP 6.6.1. The cell has 120 sites, on the measured lattice (Physical Review B 65, 0921051, 2002), with one mean-value k-point, a cutoff of 320 eV and the PAW files H, Mo_sv, P_GW and S_GW. The start is the lowest state of this charge in an earlier search of many sites, shapes and spins, in r²SCAN and HSE06. Its relaxation is in the meta-GGA r²SCAN, as a closed shell. That state's bonds, charges and core levels are used to choose at most three atoms, within 5.5 Å of the defect. On that structure, r²SCAN, the screened hybrid HSE06 and the GGA PBEsol give each one's binding energy as the difference of two total energies (ΔSCF), without and with a whole core hole. Its electron leaves the cell, the valence electrons relax, and the atoms and the other core electrons are held. The hole has no spin, and there is no spin–orbit coupling. Such an energy holds a constant of the PAW file, so only its shift is given, from a reference in the same supercell. Our own code aligns each cell with the perfect one by its far atoms' core levels, and takes out the potential of a charged defect's images, as Kumagai and Oba's point charges (Phys. Rev. B 89, 195205) in the crystal's calculated static permittivity. Bader charges are from critic2, with the smooth valence density summed in the whole density's basins, so they can differ from all-electron ones. The warm-ups start from neutral atoms' density, which in a charged cell draws a harmless warning from VASP's mixer (BRMIX).", "definitions": "A positive shift is to a higher binding energy. It's that between two peaks of one sample, with one Fermi level, in the limit of few defects. A defect that moves the Fermi level also moves all the peaks together, which isn't counted. A charged defect's own potential is counted, with no screening by free carriers or by a nearby defect of the other sign. The initial-state part is from the Kohn–Sham core level in the ground state, and the screening part is the rest, which is negative where the electrons screen the hole better than at the reference. The final state is the one that an SCF with a closed shell reached, and there are no satellites, widths or intensities. Few atoms lie beside a dilute defect, so a shift doesn't show that its peak could be seen. A small v is a vacancy.", "lab_check": "This method missed its lab check, whose mark was a mean miss of 25%. On 36 shifts of a host's atom with one or two known bonds changed, r²SCAN's mean miss was 0.63 eV, or 56% of the measured shifts' mean size (59% in HSE06 and 52% in PBEsol). Of the 34 that were measured at 0.3 eV or more, it gave 33 the right sign and 1 almost no shift, but it gave the smaller shift of Si–H in silicon the wrong sign. All are lines of O, C, Si, Ge or As, so no metal's line was checked, and none was measured at a lone defect in a bulk crystal. They are of the same bond at a surface, at an interface or in a film, where its strain, screening and charge differ. Our shift was too large in 13 of the 14 where our defect was charged (mostly O–H), and too small in 15 of the 22 where it was neutral. On 6 shifts between two forms of a guest, mostly in heavily doped or implanted samples, r²SCAN's mean miss was 2.55 eV (89%), with every sign right. Most of that miss is from two shifts in SiO₂ between forms of opposite charge, which it made about 2.5 times too large.", "known_error": "In our tests in r²SCAN, a cell about twice as large moved 35 shifts at 16 charged defects by a mean 0.02 eV (1.5% of their mean size) and at most 0.08, and 12 shifts at 6 neutral ones by a mean 0.04 eV (6%) and at most 0.15, at a deep defect in silicon. A cutoff of 600 eV with harder PAW files for the light elements moved 20 shifts by a mean 0.01 eV (0.7%). Like atoms' core levels in the perfect cells differ by up to 0.04 eV, and mostly by under 0.01, so a shift of under 0.1 eV means little. Searching 61 defects again, with three times the random moves, found a lower state at 7 of their 183 stable charges (4%).", "notes": ["H has no core level.", "In our tests on a few gas molecules, the frozen core of this PAW file for P made P 2p shifts about 8% larger than all-electron ΔSCF's in PySCF.", "In our test on one pair of gas molecules, the frozen core of this PAW file for Mo made the Mo 3d shift 7% larger than all-electron ΔSCF's in PySCF.", "In our tests on a few gas molecules, the frozen core of this PAW file for S made S 2p shifts about 6% larger than all-electron ΔSCF's in PySCF."], "lines": [{"line": "P 2p", "atom": "P2", "which": "the defect's own P", "neighbours_in_r²SCAN": "1 H at 1.40 Å, 3 Mo at 2.37 Å and 1 S at 2.96 Å", "Bader_charge_in_r²SCAN_e": 0.15, "against": "the line of P_S(-1) in the same crystal", "shift_eV": {"r²SCAN": 1.61, "HSE06": 1.61, "PBEsol": 1.46}, "agreement_between_methods": "The three methods agree on the sign. They span 0.15 eV, or 10% of their mean size.", "parts_in_r²SCAN_eV": {"initial_state": 1.37, "screening": 0.24}, "alignment_and_images_included_in_r²SCAN_eV": 0.27, "reference_sites_in_r²SCAN": [{"neighbours": "3 Mo at 2.44 Å", "Bader_charge_e": -0.42}]}, {"line": "Mo 3d", "atom": "Mo4", "which": "the Mo whose bonds the defect changes most, or one of several such, which is on or near a site of its own, 2.4 Å from the nearest part of the defect", "neighbours_in_r²SCAN": "1 P at 2.37 Å and 5 S at 2.40 to 2.42 Å", "Bader_charge_in_r²SCAN_e": 1.17, "against": "the line of Mo in the perfect crystal", "shift_eV": {"r²SCAN": -0.21, "HSE06": -0.23, "PBEsol": -0.2}, "agreement_between_methods": "The three methods agree on the sign. They span 0.03 eV, or 14% of their mean size.", "parts_in_r²SCAN_eV": {"initial_state": -0.23, "screening": 0.02}, "alignment_and_images_included_in_r²SCAN_eV": 0.01, "reference_sites_in_r²SCAN": [{"neighbours": "6 S at 2.40 Å", "Bader_charge_e": 1.24}]}, {"line": "S 2p", "atom": "S20", "which": "of the S at and around the defect, the one with the largest initial-state shift, which is on or near a site of its own, 4.4 Å from the nearest part of the defect", "neighbours_in_r²SCAN": "3 Mo at 2.40 Å", "Bader_charge_in_r²SCAN_e": -0.63, "against": "the line of S in the perfect crystal", "shift_eV": {"r²SCAN": -0.08, "HSE06": -0.08, "PBEsol": -0.07}, "agreement_between_methods": "The three methods agree that it's within 0.1 eV of zero. They span 0.01 eV.", "parts_in_r²SCAN_eV": {"initial_state": -0.07, "screening": -0.01}, "alignment_and_images_included_in_r²SCAN_eV": 0.01, "reference_sites_in_r²SCAN": [{"neighbours": "3 Mo at 2.40 Å", "Bader_charge_e": -0.62}]}], "structure_in_r²SCAN": {"shape": "One H lies between the sites, with 1 P at 1.40 Å and 3 S at 2.57 to 2.59 Å. One P lies on a 3-fold site of S, with 1 H at 1.40 Å, 3 Mo at 2.37 Å and 1 S at 2.96 Å. Those two atoms are 1.40 Å apart.", "largest_force_eV_per_Å": 0.02, "triplet_above_the_closed_shell_at_this_structure_and_k_point_eV": 1.27, "nearest_and_most_shifted_atoms": {"columns": "atom, x, y and z (Å from the defect's middle), Bader charge (e), and initial-state shift (eV; Mo 3d, P 2p and S 2p) from its own site in the perfect crystal, or for one of the defect's own atoms from its reference", "rows": ["H1 -0.002 0.001 0.701 -0.40 –", "P2 0.002 -0.001 -0.701 +0.15 +1.37", "Mo3 1.629 0.938 -2.144 +1.17 -0.23", "Mo4 -1.624 0.937 -2.145 +1.17 -0.23", "Mo5 0.002 -1.881 -2.143 +1.17 -0.23", "S6 -1.583 0.906 2.517 -0.64 +0.06", "S7 1.599 0.906 2.515 -0.64 +0.06", "S8 0.008 -1.850 2.514 -0.64 +0.06", "S9 0.002 -0.003 -3.665 -0.63 -0.03", "S10 -3.166 -0.001 -0.567 -0.63 +0.00", "S11 -1.582 2.742 -0.567 -0.63 +0.00", "S12 3.170 -0.001 -0.566 -0.63 +0.00", "S13 1.586 2.743 -0.567 -0.63 -0.01", "S14 1.586 -2.746 -0.565 -0.63 +0.00", "S15 -1.582 -2.746 -0.565 -0.63 +0.00", "Mo16 0.009 -0.014 4.066 +1.24 +0.04", "S17 3.196 -0.015 -3.687 -0.63 -0.07", "S18 -3.192 -0.016 -3.688 -0.63 -0.07", "S19 1.590 2.772 -3.688 -0.63 -0.07", "S20 -1.585 2.772 -3.688 -0.63 -0.07", "S21 -1.606 -2.765 -3.687 -0.63 -0.07"]}, "references": {"P_S(-1)": "One P lies on a 3-fold site of S, with 3 Mo at 2.44 Å."}, "primitive_cell_Å": ["3.1690 0.0000 0.0000", "-1.5845 2.7444 0.0000", "0.0000 0.0000 12.3240"], "supercell_matrix": [[4, 0, 0], [0, -1, -1], [3, 5, 0]], "nearest_image_Å": 12.7}, "run_times": ["r²SCAN relaxation in VASP, with core levels and a triplet's single point, 2 runs (120 to 121 atoms): 399 to 569 s each on 16 vCPUs (AMD EPYC).", "r²SCAN relaxation of the perfect cell in VASP, with core levels (120 atoms): 196 s on 16 vCPUs (AMD EPYC).", "r²SCAN single point in VASP, and its Bader charges in critic2, 3 runs (120 to 121 atoms): 137 to 183 s each on 16 vCPUs (AMD EPYC).", "r²SCAN single points without a core hole and with each, in VASP, from a semilocal warm-up, 4 runs (120 to 121 atoms): 333 to 787 s each on 16 vCPUs (AMD EPYC, Intel Xeon).", "HSE06 single point without a core hole, in VASP, from a semilocal warm-up, 3 runs (120 to 121 atoms): 615 to 1,398 s each on 16 vCPUs (AMD EPYC, Intel Xeon).", "HSE06 single point with a core hole, in VASP, from a semilocal warm-up, 6 runs (120 to 121 atoms): 765 to 1,079 s each on 16 vCPUs (AMD EPYC, Intel Xeon).", "PBEsol single points without a core hole and with each, in VASP, from a semilocal warm-up, 4 runs (120 to 121 atoms): 154 to 332 s each on 16 vCPUs (AMD EPYC, Intel Xeon).", "PBEsol single point without a core hole, in VASP, from a semilocal warm-up (120 atoms): 152 s on 16 vCPUs (AMD EPYC)."]}